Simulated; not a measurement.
{"property": "hyperfine couplings of a paramagnetic defect, as ESR and ENDOR would see them", "host": "monoclinic ZrO₂", "formula": "ZrO2", "defect": "Ca on a site of Zr next to N on a site of O", "symbol": "Ca_Zr–N_O", "charge": 1, "spin_S": "1", "lies_on": "site 2 of O's 2 kinds (3 Zr at a mean 2.09 Å in the crystal)", "method": "Every coupling is calculated by DFT, and not measured, in the plane-wave PAW program VASP 6.6.1 (a patched build), with the tensors as in Szász, Hornos, Marsman and Gali (Phys. Rev. B 88, 075202). Each is under its method's name: the screened hybrid HSE06; DD-PBE0, an unscreened hybrid with a share of 1/ε∞ = 0.206 of exact exchange (with ε∞ from r²SCAN in our DFT code); the meta-GGA r²SCAN; or the GGA PBEsol. With less exact exchange a trapped carrier tends to spread further. The cell has 144 sites, on r²SCAN's lattice from our DFT code, with the Γ point alone, a cutoff of 400 eV and the PAW files Ca_sv_GW, N, O and Zr_sv_GW. The starting structure and the spin came from an earlier search over sites, shapes and spins, in r²SCAN and HSE06 in our DFT code. HSE06 relaxed it at that spin, aiming at forces under 0.05 eV/Å. Each method was then made self-consistent at that one structure and spin, from HSE06's orbitals. The contact term includes VASP's perturbative term for the core's polarisation at N and O, which VASP finds with a GGA's potential in every method. It leaves out the frozen core's polarisation at Ca and Zr. The calculation is scalar-relativistic, with no spin–orbit coupling, and so has no g shift and no orbital term. It has no vibrations either. Nuclear spins, moments and abundances are from EasySpin's table, after Stone (IAEA INDC(NDS)-0658 and 0650).", "lab_check": "For nuclei other than transition-metal guests' own, the method passed its check against 73 measured couplings of 45 centres: HSE06's median error in a coupling's size was 7%, with 65 within 30%. DD-PBE0's was 7%, r²SCAN's 10% and PBEsol's 19%. HSE06's median error in 16 measured quadrupole couplings' sizes was 8%, and 58 of 71 centres had the point group of their source's model. Signs weren't checked, and many of the measured values were read from abstracts or from others' tables. Another 8 measured centres have no finished calculation.", "known_error": "In tests in HSE06 on a few centres, the largest coupling of the atom with the most spin changed by up to 7% in a cell twice as large (5 centres, in SiC, AlN, Si₃N₄ and HfO₂), by up to 3% with a higher cutoff and finer grids (9 centres), and by under 1% when relaxed further (10). In the first two of those tests, weaker couplings changed by up to 11% and 6%. All of those were at the Γ point. For five more centres in smaller cells of InGaZnO₄, In₂O₃ and ZnO, three of them at a mean-value point, the higher cutoff and finer grids changed none by over 4%. In narrower gaps the spin reaches further, and the errors are larger: for Se⁺ in Si, in PBEsol, 512 sites on a mesh changed the nearest Si's coupling by about 20%, and a weaker one by over a factor of two. Each PAW file was tested on a few small radicals or free ions, against all-electron X2C in PySCF in the same functional, with the coupling's operator by our own code. Each isotope below has VASP's error in a for the worst test with s-like spin, and for the worst with pure p or d spin, whose a comes from polarisation alone, where there was such a test. Those errors are percentages of the all-electron HSE06 value, and a positive one lies on the side away from zero. With p or d spin, much of r²SCAN's and PBEsol's difference from HSE06 in a is this error in the core's treatment, so b and the atoms' spins compare the functionals more fairly. The field gradients weren't tested in that way. Quadrupole couplings of B, Zn, Ga, Ge and In may be somewhat off. Searching 61 defects again, with three times the random moves, found a lower state at 7 of their 183 stable charges (4%).", "definitions": "Couplings are for H = S·A·I, with the state's whole spin S, and include the sign of the isotope's magnetic moment. The isotropic part a is the contact term. The axial part b is half of the dipolar principal value of largest size, so an axial tensor has a + 2b along its axis and a − b across it. At g = 2, 28.0 MHz splits a line by 1 mT. Vzz is the electric field gradient's principal value of largest size, and η is |Vxx − Vyy|/|Vzz|. In the methods other than HSE06, b and Vzz are from the principal values whose axes lie nearest to HSE06's. An atom's spin is the net spin, in electrons, of all the space that is nearer to it than to any other atom, so a vacancy's is shared among its neighbours. The parts by angular momentum are those within its PAW sphere, which misses much of a diffuse orbital and can take in some of a neighbour's. Places are in Å from the defect's middle. They and the axes are in the Cartesian frame of the primitive cell below. A small v is a vacancy.", "notes": ["Another state, with S = 0, was relaxed too, and in HSE06 lies 0.17 eV above this one.", "A small a of Zr is rough, and wasn't used in finding the point group. The couplings were calculated with VASP's fine grid doubled. "], "structure_in_HSE06": {"in_words": "One Ca lies on a 7-fold site of Zr, with 6 O at 2.15 to 2.37 Å and 1 N at 2.46 Å. One N lies 0.88 Å from a 3-fold site of O, with 1 O at 1.25 Å, 2 Zr at 2.39 to 2.49 Å and 1 Ca at 2.46 Å. Those two atoms are 2.46 Å apart. Of the host's other atoms, these have drawn apart: Zr–O from 2.16 to 3.15 Å.", "atoms_as_element_x_y_z_spin": ["Ca 0.63 0.76 0.74 0.02", "N -0.63 -0.76 -0.74 1.22", "O -0.69 -1.12 0.46 0.54", "O 1.33 2.15 2.21 0.00", "O -1.36 1.63 0.27 0.02", "O 1.74 2.17 -0.60 0.00", "O 1.56 -0.61 2.37 0.01", "O 2.07 -0.67 -0.47 0.02", "Zr 1.10 -1.78 -2.04 0.02", "Zr -2.14 1.05 -1.53 0.03", "O -3.17 -0.64 -0.30 0.02", "O -0.70 -2.84 -2.29 0.05", "O -2.66 -0.51 -2.90 0.01", "O 0.12 -0.84 -3.65 0.00"]}, "spin_on_all_atoms_by_element": {"HSE06": {"Ca": 0.02, "N": 1.22, "O": 0.7, "Zr": 0.06}, "DD-PBE0": {"Ca": 0.02, "N": 1.21, "O": 0.71, "Zr": 0.07}, "r²SCAN": {"Ca": 0.02, "N": 1.2, "O": 0.72, "Zr": 0.07}, "PBEsol": {"Ca": 0.02, "N": 1.12, "O": 0.77, "Zr": 0.09}}, "isotopes": {"¹⁴N": {"I": "1", "γ/2π_MHz/T": 3.078, "Q_barn": 0.02044, "natural_abundance_percent": 99.632, "tests_on_radicals": {"with s-like spin": {"all_electron_a_in_HSE06_MHz": 127, "VASP's_error_percent": {"HSE06": 2, "r²SCAN": 13, "PBEsol": 5}}, "with pure p spin": {"all_electron_a_in_HSE06_MHz": 26.2, "VASP's_error_percent": {"HSE06": 6, "r²SCAN": 67, "PBEsol": 22}}, "VASP's_error_in_b_in_HSE06_percent": 3}}, "⁴³Ca": {"I": "7/2", "γ/2π_MHz/T": -2.869, "Q_barn": -0.0408, "natural_abundance_percent": 0.135, "tests_on_radicals": {"with s-like spin": {"all_electron_a_in_HSE06_MHz": -299, "VASP's_error_percent": {"HSE06": 2, "r²SCAN": 3, "PBEsol": 3}}, "VASP's_error_in_b_in_HSE06_percent": -3}}, "¹⁷O": {"I": "5/2", "γ/2π_MHz/T": -5.774, "Q_barn": -0.0256, "natural_abundance_percent": 0.038, "tests_on_radicals": {"with s-like spin": {"all_electron_a_in_HSE06_MHz": -275, "VASP's_error_percent": {"HSE06": 3, "r²SCAN": 15, "PBEsol": 6}}, "with pure p spin": {"all_electron_a_in_HSE06_MHz": -58.8, "VASP's_error_percent": {"HSE06": 5, "r²SCAN": 69, "PBEsol": 19}}, "VASP's_error_in_b_in_HSE06_percent": 2}}, "⁹¹Zr": {"I": "5/2", "γ/2π_MHz/T": -3.975, "Q_barn": -0.176, "natural_abundance_percent": 11.22, "tests_on_radicals": {"with pure d spin": {"all_electron_a_in_HSE06_MHz": 241, "VASP's_error_percent": {"HSE06": 16, "r²SCAN": 58}}, "with s-like spin": {"all_electron_a_in_HSE06_MHz": -255, "VASP's_error_percent": {"HSE06": -12, "r²SCAN": -9, "PBEsol": -10}}, "VASP's_error_in_b_in_HSE06_percent": 0}}}, "about_the_shells": "No symmetry was imposed on the runs. The approximate point group has those of the crystal's operations that keep the nearby atoms within 0.07 Å (0.2 Å in a flexible network, if its bonds match), and the main spins and their couplings within 15%, in HSE06 or on a mesh if one was run. Spins and tensors are averaged over it, since the supercell and its k-point often have less symmetry than the defect. Where they split like nuclei by more than that, the group found is too low. A shell is the nuclei of one element that lie about as far from the defect's middle and whose principal values match within about 5% of the largest, by symmetry or by chance. Its values are their mean, and its place, neighbours and axis are those of one of them. Only the defect's own atoms, those with the most spin and the most strongly coupled are given, and none that lies nearly as close to the defect's image in the next cell. The values are for one frozen structure, whose spin can be gathered on fewer atoms than ESR finds. A real centre that hops or tunnels between like distortions shows their average, and one on another of the host's sites may differ.", "approximate_point_group": "C1", "shells": [{"nucleus": "¹⁴N", "count": 1, "role": "the defect's own and the one with the most spin in HSE06", "place_Å": "-0.63 -0.76 -0.74", "neighbours": "1 O at 1.25 Å, 2 Zr at 2.39 to 2.49 Å and 1 Ca at 2.46 Å", "spin_on_each_atom": {"HSE06": 1.224, "DD-PBE0": 1.211, "r²SCAN": 1.196, "PBEsol": 1.119}, "spin_in_its_sphere_in_HSE06": {"s": 0.029, "p": 0.826}, "isotropic_a_MHz": {"HSE06": 19.8, "DD-PBE0": 18.0, "r²SCAN": 34.9, "PBEsol": 12.5}, "core's_part_of_a_in_HSE06_MHz": -33.6, "axial_b_MHz": {"HSE06": -17.6, "DD-PBE0": -17.3, "r²SCAN": -17.5, "PBEsol": -15.5}, "principal_values_in_HSE06_MHz": [43.2, 31.5, -15.4], "axis_of_b_in_HSE06": "-0.10 -0.32 0.94", "quadrupole_coupling_eQVzz/h_MHz": {"HSE06": 1.99, "DD-PBE0": 2.02, "r²SCAN": 2.24, "PBEsol": 2.14}, "η_in_HSE06": 0.34}, {"nucleus": "⁴³Ca", "count": 1, "role": "the defect's own", "place_Å": "0.63 0.76 0.74", "from_the_nearest_atom_with_the_most_spin_Å": 2.46, "neighbours": "6 O at 2.15 to 2.37 Å and 1 N at 2.46 Å", "spin_on_each_atom": {"HSE06": 0.015, "DD-PBE0": 0.016, "r²SCAN": 0.017, "PBEsol": 0.022}, "spin_in_its_sphere_in_HSE06": {"s": -0.002, "p": 0.001, "d": 0.008}, "isotropic_a_MHz": {"HSE06": 2.24, "DD-PBE0": 2.13, "r²SCAN": 1.99, "PBEsol": 1.53}, "axial_b_MHz": {"HSE06": -0.52, "DD-PBE0": -0.52, "r²SCAN": -0.53, "PBEsol": -0.53}, "principal_values_in_HSE06_MHz": [2.84, 2.68, 1.21], "axis_of_b_in_HSE06": "-0.06 -0.10 0.99", "quadrupole_coupling_eQVzz/h_MHz": {"HSE06": -2.82, "DD-PBE0": -2.82, "r²SCAN": -2.9, "PBEsol": -2.73}, "η_in_HSE06": 0.32}, {"nucleus": "¹⁷O", "count": 1, "place_Å": "-0.69 -1.12 0.46", "from_the_nearest_atom_with_the_most_spin_Å": 1.25, "neighbours": "1 N at 1.25 Å, 1 Zr at 2.27 Å and 1 Ca at 2.31 Å", "spin_on_each_atom": {"HSE06": 0.535, "DD-PBE0": 0.536, "r²SCAN": 0.527, "PBEsol": 0.529}, "spin_in_its_sphere_in_HSE06": {"s": 0.009, "p": 0.42}, "isotropic_a_MHz": {"HSE06": -25.3, "DD-PBE0": -22.5, "r²SCAN": -36.6, "PBEsol": -9.96}, "core's_part_of_a_in_HSE06_MHz": 39.0, "axial_b_MHz": {"HSE06": 24.2, "DD-PBE0": 24.1, "r²SCAN": 23.7, "PBEsol": 22.7}, "principal_values_in_HSE06_MHz": [-62.9, -36.1, 23.2], "axis_of_b_in_HSE06": "-0.11 -0.30 0.95", "quadrupole_coupling_eQVzz/h_MHz": {"HSE06": -8.01, "DD-PBE0": -7.96, "r²SCAN": -8.07, "PBEsol": -7.47}, "η_in_HSE06": 0.14}, {"nucleus": "⁹¹Zr", "count": 1, "place_Å": "1.10 -1.78 -2.04", "from_the_nearest_atom_with_the_most_spin_Å": 2.39, "neighbours": "6 O at 2.08 to 2.15 Å and 1 N at 2.39 Å", "spin_on_each_atom": {"HSE06": 0.025, "DD-PBE0": 0.025, "r²SCAN": 0.024, "PBEsol": 0.03}, "spin_in_its_sphere_in_HSE06": {"s": 0.004, "p": 0.004, "d": 0.009, "f": 0.001}, "isotropic_a_MHz": {"HSE06": -14.1, "DD-PBE0": -14.0, "r²SCAN": -12.7, "PBEsol": -13.4}, "axial_b_MHz": {"HSE06": -3.93, "DD-PBE0": -3.95, "r²SCAN": -3.85, "PBEsol": -4.01}, "principal_values_in_HSE06_MHz": [-21.9, -10.2, -10.1], "axis_of_b_in_HSE06": "0.67 -0.44 -0.60", "quadrupole_coupling_eQVzz/h_MHz": {"HSE06": -50.6, "DD-PBE0": -50.1, "r²SCAN": -48.7, "PBEsol": -46.6}, "η_in_HSE06": 0.26}, {"nucleus": "¹⁷O", "count": 1, "place_Å": "-0.70 -2.84 -2.29", "from_the_nearest_atom_with_the_most_spin_Å": 2.6, "neighbours": "3 Zr at 2.05 to 2.15 Å", "spin_on_each_atom": {"HSE06": 0.049, "DD-PBE0": 0.051, "r²SCAN": 0.057, "PBEsol": 0.066}, "spin_in_its_sphere_in_HSE06": {"s": 0.002, "p": 0.041}, "isotropic_a_MHz": {"HSE06": -7.96, "DD-PBE0": -7.8, "r²SCAN": -9.64, "PBEsol": -7.19}, "core's_part_of_a_in_HSE06_MHz": 3.36, "axial_b_MHz": {"HSE06": -4.3, "DD-PBE0": -4.43, "r²SCAN": -4.95, "PBEsol": -5.29}, "principal_values_in_HSE06_MHz": [-16.6, -3.7, -3.63], "axis_of_b_in_HSE06": "-0.20 0.74 0.65", "quadrupole_coupling_eQVzz/h_MHz": {"HSE06": -0.59, "DD-PBE0": -0.55, "r²SCAN": -0.47, "PBEsol": -0.52}, "η_in_HSE06": 0.85}, {"nucleus": "⁹¹Zr", "count": 1, "place_Å": "-2.14 1.05 -1.53", "from_the_nearest_atom_with_the_most_spin_Å": 2.49, "neighbours": "6 O at 2.04 to 2.33 Å and 1 N at 2.49 Å", "spin_on_each_atom": {"HSE06": 0.025, "DD-PBE0": 0.026, "r²SCAN": 0.025, "PBEsol": 0.031}, "spin_in_its_sphere_in_HSE06": {"s": 0.003, "p": 0.003, "d": 0.01, "f": 0.001}, "isotropic_a_MHz": {"HSE06": -9.22, "DD-PBE0": -9.22, "r²SCAN": -8.15, "PBEsol": -9.26}, "axial_b_MHz": {"HSE06": -3.13, "DD-PBE0": -3.16, "r²SCAN": -3.1, "PBEsol": -3.28}, "principal_values_in_HSE06_MHz": [-15.5, -6.22, -5.97], "axis_of_b_in_HSE06": "-0.67 0.68 -0.28", "quadrupole_coupling_eQVzz/h_MHz": {"HSE06": 57.1, "DD-PBE0": 56.8, "r²SCAN": 55.5, "PBEsol": 54.2}, "η_in_HSE06": 0.95}, {"nucleus": "⁹¹Zr", "count": 1, "place_Å": "-2.59 -2.21 1.05", "from_the_nearest_atom_with_the_most_spin_Å": 3.03, "neighbours": "7 O at 2.05 to 2.27 Å", "spin_on_each_atom": {"HSE06": 0.012, "DD-PBE0": 0.012, "r²SCAN": 0.013, "PBEsol": 0.016}, "spin_in_its_sphere_in_HSE06": {"s": 0.003, "p": 0.002, "d": 0.005}, "isotropic_a_MHz": {"HSE06": -9.13, "DD-PBE0": -9.11, "r²SCAN": -8.77, "PBEsol": -10.1}, "axial_b_MHz": {"HSE06": -2.25, "DD-PBE0": -2.31, "r²SCAN": -2.28, "PBEsol": -2.69}, "principal_values_in_HSE06_MHz": [-13.6, -6.9, -6.88], "axis_of_b_in_HSE06": "0.82 0.53 -0.22", "quadrupole_coupling_eQVzz/h_MHz": {"HSE06": -36.0, "DD-PBE0": -36.0, "r²SCAN": -34.8, "PBEsol": -35.0}, "η_in_HSE06": 0.72}, {"nucleus": "¹⁷O", "count": 1, "place_Å": "2.07 -0.67 -0.47", "from_the_nearest_atom_with_the_most_spin_Å": 2.71, "neighbours": "3 Zr at 2.15 to 2.24 Å and 1 Ca at 2.37 Å", "spin_on_each_atom": {"HSE06": 0.022, "DD-PBE0": 0.023, "r²SCAN": 0.025, "PBEsol": 0.03}, "spin_in_its_sphere_in_HSE06": {"s": 0.001, "p": 0.017}, "isotropic_a_MHz": {"HSE06": -2.91, "DD-PBE0": -2.86, "r²SCAN": -3.67, "PBEsol": -2.62}, "core's_part_of_a_in_HSE06_MHz": 1.41, "axial_b_MHz": {"HSE06": -1.98, "DD-PBE0": -2.02, "r²SCAN": -2.19, "PBEsol": -2.25}, "principal_values_in_HSE06_MHz": [-6.87, -0.98, -0.89], "axis_of_b_in_HSE06": "0.96 -0.23 0.17", "quadrupole_coupling_eQVzz/h_MHz": {"HSE06": 1.22, "DD-PBE0": 1.18, "r²SCAN": 1.11, "PBEsol": 1.01}, "η_in_HSE06": 0.92}], "zero_field_splitting": {"about": "It's for H = D(Sz² − S(S+1)/3) + E(Sx² − Sy²), and has only the electrons' magnetic dipole interaction, in one spin-polarised determinant. That leaves out spin–orbit coupling, which matters beside heavier atoms, or where two spins share one atom or a diatomic. It isn't corrected for spin contamination, which can change it by tens of per cent. A D or an E under about 150 MHz can be wholly the supercell's, and where E is near D/3, D's sign means little. Unless symmetry makes it zero, a small E beside a large D is rough, and is given only as a bound. It missed its check against 8 measured centres in diamond, SiC and h-BN: HSE06's median error in D's size was 42%, with 6 too large, and PBEsol's was 23%.", "D_MHz": {"HSE06": 34210, "DD-PBE0": 33368, "r²SCAN": 33969, "PBEsol": 27392}, "size_of_E_MHz": {"HSE06": "under 480", "DD-PBE0": "under 470", "r²SCAN": "under 530", "PBEsol": "under 400"}, "axis_in_HSE06": "-0.11 -0.32 0.94"}, "agreement_between_methods": {"about": "Each is against HSE06. The overlap is 1 − Σ|s − s′|/Σ(|s| + |s′|) over all atoms, and is 1 where their spins are the same. The counts and the mean are over the shells above that have a principal value of 5 MHz or more in HSE06, and the mean is of the changes' sizes, in the principal value whose axis lies nearest to that of HSE06's largest. DD-PBE0 has nearly HSE06's share of exact exchange in this host, so their agreement is little test.", "DD-PBE0": {"overlap_of_the_atoms'_spins": 0.99, "shells_with_the_same_sign_of_a": "7 of 7", "same_strongest_shell": true, "mean_change_in_the_largest_principal_value_percent": 2}, "r²SCAN": {"overlap_of_the_atoms'_spins": 0.98, "shells_with_the_same_sign_of_a": "7 of 7", "same_strongest_shell": true, "mean_change_in_the_largest_principal_value_percent": 15}, "PBEsol": {"overlap_of_the_atoms'_spins": 0.94, "shells_with_the_same_sign_of_a": "7 of 7", "same_strongest_shell": true, "mean_change_in_the_largest_principal_value_percent": 12}}, "host_crystal": {"space_group": "P2_1/c", "primitive_cell_Å": ["5.1534 0.0000 -0.0098", "0.0000 5.2249 0.0000", "-0.8617 0.0000 5.2606"], "supercell_matrix": [[-1, -2, -1], [1, -2, 1], [-2, 1, 1]], "nearest_image_Å": 12.5}, "run_times": ["a rough start in PBEsol or PBEsol+U, an HSE06 relaxation, and the couplings in HSE06 and then in the three other methods, in VASP (144 atoms): 11,312 s on 16 vCPUs (Intel Xeon).", "a rough start in PBEsol or PBEsol+U and an HSE06 relaxation of the other state, in VASP (144 atoms): 5,571 s on 16 vCPUs (AMD EPYC)."]}